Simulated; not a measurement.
{"formula": "Ca7CuPt2O12", "space_group": "C2", "property": "band gap", "method": {"name": "HSE06, without phonons or spin–orbit coupling, but for the values that name the coupling", "program": "dft", "known_error": "In our tests on nine magnetic oxides of copper, HSE06's gap was always wider than the measured one, by 1.4 eV on average."}, "notes": ["Excitations within a partly filled d shell can absorb light far below this gap.", "That is with the moments along c, and is only an estimate, since a magnet's band edges may be other states in the two methods.", "Coordinates of k are in the reciprocal axes of the conventional cell.", "The remaining notes are on the crystal's structure and ground state.", "r²SCAN binds monovalent Cu in oxides too weakly against divalent Cu and the metal, by about 0.1 eV for each Cu atom in our test against measurement. So it makes Cu₂O unstable against CuO and Cu, though the real one is stable.", "r²SCAN can choose the wrong magnetic order, or give one to a crystal that really has none."], "caution": "The crystal's structure or ground state is in some doubt; see the notes after the results.", "values": {"band_gap_eV": 3.18, "gap_type": "direct", "valence_top_at": "zone-boundary point k = (0, 1, 0)", "conduction_bottom_at": "zone-boundary point k = (0, 1, 0)", "least_direct_gap_eV": 3.18, "band_gap_with_spin_orbit_eV": 3.11, "sizes_of_the_largest_moments_within_atomic_spheres_μB": {"Cu": 0.71}}, "structure": {"cell": {"a": 9.145, "b": 9.311, "c": 6.487, "beta": 91.1}, "sites": [["Ca", "2a", 0, 0, 0], ["Ca", "2a", 0, 0.3582, 0], ["Ca", "2b", 0, 0.2104, 0.5], ["Ca", "4c", 0.1808, 0.6836, 0.1341], ["Ca", "4c", 0.1867, 0.5415, 0.6322], ["Cu", "2b", 0, 0.8036, 0.5], ["Pt", "4c", 0.246, 0.8693, 0.75], ["O", "4c", 0.0641, 0.4741, 0.3034], ["O", "4c", 0.0557, 0.7645, 0.793], ["O", "4c", 0.1359, 0.0518, 0.6868], ["O", "4c", 0.1372, 0.1878, 0.1822], ["O", "4c", 0.2131, 0.8038, 0.456], ["O", "4c", 0.2375, 0.4274, 0.9505]], "relaxed_in": "r²SCAN", "starting_structure": "a measured one from the Crystallography Open Database"}, "ground_state": {"method": "r²SCAN", "program": "dft", "energy_above_hull_meV_per_atom": 15, "band_gap_eV": 1.29, "band_gap_with_spin_orbit_eV": 1.22, "magnetic_order": "ferromagnetic", "kind_of_order_is_decided_in_this_method": false}, "notes_on_the_results": {"notes": ["Both edges belong to the minority spin.", "The gap with spin–orbit coupling is HSE06's, less the 0.07 eV that the coupling takes from the gap in r²SCAN on this structure.", "The remaining notes are on the crystal's structure and ground state.", "The magnetic order is undecided, since the lowest states are too close to rank with confidence.", "The gap depends on the order: in r²SCAN and on the same k-points, another state, with opposed spins and no net moment, has a gap that is 0.10 eV wider."]}, "run_times": {"this_property": ["HSE06 single point (22 atoms, 32 k-points, spin-polarised): 68 s on 16 vCPUs (AMD EPYC)."]}}